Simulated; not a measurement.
{"formula": "NaBiCd2F8", "space_group": "I4/mmm", "property": "band gap", "method": {"name": "HSE06, without phonons or spin–orbit coupling, but for the values that name the coupling", "program": "dft", "known_error": "In our tests on 56 compounds of Tl, Pb or Bi, HSE06 without spin–orbit coupling missed the measured gap by 0.5 eV on average, and was usually too wide."}, "notes": ["The change that spin–orbit coupling makes to the gap is from HSE06 made self-consistent with it.", "In our tests on 16 gaps under 4 eV, HSE06 with the coupling was 0.2 eV narrower than measured on average, and it can be 1 eV narrower in an ionic crystal.", "Coordinates of k are in the reciprocal axes of the conventional cell."], "values": {"band_gap_eV": 5.62, "gap_type": "indirect", "valence_top_at": "zone-boundary point k = (0.5, 0.5, 0.5)", "conduction_bottom_at": "zone-boundary point k = (0, 0, 1)", "least_direct_gap_eV": 6.1, "least_direct_gap_at": "zone-boundary point k = (0, 0, 1)", "band_gap_with_spin_orbit_eV": 5.22, "least_direct_gap_with_spin_orbit_eV": 5.7}, "structure": {"cell": {"a": 5.447, "c": 10.947}, "sites": [["Na", "2a", 0, 0, 0], ["Bi", "2b", 0, 0, 0.5], ["Cd", "4d", 0, 0.5, 0.25], ["F", "16m", 0.2464, 0.2464, 0.3723]], "relaxed_in": "r²SCAN", "starting_structure": "a calculated one, made by putting other elements into a structure from the Materials Project or the Crystallography Open Database and relaxing it with the learned potential PET-OMat"}, "ground_state": {"method": "r²SCAN", "program": "dft", "energy_above_hull_meV_per_atom": 4, "band_gap_eV": 4.58, "band_gap_with_spin_orbit_eV": 4.25, "magnetic_order": "none"}, "run_times": {"this_property": ["HSE06 single point with band energies, 2 runs (12 atoms, bands at 2 k-points): 8 s (32 k-points) and 9 s (3×3×3 k-mesh) on 16 vCPUs (AMD EPYC).", "HSE06+SOC single point with band energies (12 atoms, 3×3×3 k-mesh, bands at 2 k-points): 39 s on 16 vCPUs (AMD EPYC).", "Together these used 15 vCPU-minutes."]}}